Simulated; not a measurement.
{"formula": "Sc2SeS2", "space_group": "Immm", "property": "relaxed structure and formation energy", "method": {"name": "r²SCAN", "program": "dft", "known_error": "On compounds other than oxides and halides in our tests, it missed measured formation enthalpies by 0.06 eV per atom and volumes by 1.6% on average. Its competing phases and elements may have used any of our builds. Put on one zero, their energies agreed within 0.13 meV per atom in nine of ten, but about one magnetic run in fifty ended in another state."}, "notes": ["A learned potential took the relaxation's first steps, and DFT finished it. No distortion of lower symmetry was looked for, except any that an order of spins or orbitals brings, so the crystal may be unstable against one.", "The hull is built from a list of measured and predicted phases of these elements, in the same method. Most of those were relaxed by a learned potential and then loosely by DFT, which in a few left the potential's cell as it was.", "In our tests the cohesive energies of 22 transition metals missed by 0.4 eV per atom on average, and a compound carries its elements' errors in proportion.", "The formation energy is relative to hcp Sc (ferromagnetic in r²SCAN, unlike the real metal; the moments lower that metal by about 40 meV per Sc atom), trigonal Se and orthorhombic S₈.", "Our list of phases has no other structure of this formula, so none was compared.", "The gap in r²SCAN is typically 20 to 30% too narrow, by our tests."], "structure": {"cell": {"a": 3.765, "b": 5.112, "c": 11.86}, "sites": [["Sc", "4i", 0, 0, 0.1631], ["Se", "2b", 0, 0.5, 0.5], ["S", "4j", 0.5, 0, 0.3098]], "relaxed_in": "r²SCAN", "before_relaxation": {"source": "a calculated one, made by putting other elements into a structure from the Materials Project or the Crystallography Open Database and relaxing it with the learned potential PET-OMat", "space_group": "Immm", "cell": {"a": 3.774, "b": 5.126, "c": 11.885}, "sites": [["Sc", "4i", 0, 0, 0.1638], ["Se", "2b", 0, 0.5, 0.5], ["S", "4j", 0.5, 0, 0.3105]]}}, "values": {"formation_energy_eV_per_atom": -2.109, "energy_above_hull_meV_per_atom": 13, "cohesive_energy_eV_per_atom": 5.41, "band_gap_eV": 1.57, "gap_is_direct": false, "least_direct_gap_eV": 1.91, "density_g_per_cm3": 3.39, "volume_Å3_per_atom": 22.83, "magnetic_order": "none", "dimensions_of_bonding": 3, "is_polar": false, "nearest_neighbours_Å": {"Sc–S": 2.56, "Sc–Se": 2.7}, "neighbours": {"Sc": "4 S (2 at 2.56 and 2 at 2.58 Å) and 2 Se at 2.70 Å [ScS₄Se₂ octahedron, angles 85 to 95°]", "Se": "4 Sc at 2.70 Å", "S": "4 Sc (2 at 2.56 and 2 at 2.58 Å)"}, "shortest_distances_of_other_pairs_Å": {"Sc–Sc": 3.77}, "lowest_mixture_of_other_formulas": [{"formula": "Sc2S3", "space_group": "Fddd", "share_of_atoms": 0.667, "formation_energy_eV_per_atom": -2.197, "structure_is_from": "the Materials Project"}, {"formula": "Sc2Se3", "space_group": "Fddd", "share_of_atoms": 0.333, "formation_energy_eV_per_atom": -1.97, "structure_is_from": "the Materials Project"}], "energy_above_that_mixture_meV_per_atom": 13}, "notes_on_the_results": {"notes": ["Through its 2 Se and 4 S, Sc shares edges with 7 Sc, and corners with 4 Sc (Sc–S/Se–Sc 166 to 180°).", "The relaxed crystal is itself among the listed phases, one from Alexandria.", "No moments survive from a start with parallel spins.", "The band gap is indirect, from Γ to the zone-boundary point k = (0, 0, 1). The least direct gap lies at the zone-boundary point k = (0, 0.5, 0.5). Here k is in the reciprocal axes of the conventional cell."]}, "run_times": {"relaxation_and_ground_state": ["r²SCAN single point, 2 runs (5 atoms): 5 s (320 k-points) and 6 s (72 k-points, spin-polarised) on 4 vCPUs (AMD EPYC).", "r²SCAN relaxation (5 atoms, 72 k-points, 4 steps): 10 s on 4 vCPUs (Intel Xeon Platinum 8488C).", "r²SCAN single point with band energies, 2 runs (5 atoms, 72 k-points): 4 s (bands at 108 k-points) and 8 s (bands at 25 k-points) on 4 vCPUs.", "Together these used 2.2 vCPU-minutes."]}}